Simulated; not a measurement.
{"formula": "Sr3Mg8Zn3", "space_group": "Immm", "property": "orbital make-up of the electronic states", "method": {"name": "r²SCAN, with Löwdin's projections of the states", "program": "our DFT code", "known_error": "In our tests on 61 crystals, our DFT code and VASP agreed within 0.05 eV on a centre and 1 point on a share nine times in ten, but another choice of orbitals often changes a share by 10 to 60% of itself, and typically moves a centre by 0.1 eV, or by 0.3 for an early metal's d and 0.7 for a metal's p."}, "notes": ["Our DFT code projects the states on free atoms' orbitals, made orthogonal by Löwdin's method, and our own script averages over energy, so counts and shares are approximate.", "A shell's centre is the mean energy of the middle 80% of its filled states, over all its element's atoms, and its marks are the means around their 10% and 90% points. Its count includes its share of the bonds, so a formally empty shell has one too.", "In our tests against measurement (in arXiv:1505.05245 and arXiv:2007.11150), r²SCAN put the d states of Zn and Cd 1.6 to 3.2 eV too high.", "Energies are from the Fermi level, and states are counted down to −17 eV. A shell may have gaps between its marks, so its centre is a mean and needn't be a level. Weight in a distant band can pull a mark far out, and the centre too.", "Densities of states are of both spins, and are converged to about 5%, except beside narrow peaks and in dips. Those at the Fermi level are averaged over about 0.1 eV, so beside a steep edge they take in its tail.", "The empty d shell of Sr is projected on for the shares, and not for the counts.", "The d shell of Sr is wide enough to take in part of the neighbours' states, so its weight at the Fermi level can be too high."], "caution": "Some of these results are doubtful; see the notes after them.", "values": {"filled_shells": {"Zn 3d": {"electrons_per_atom": 10.0, "centre_eV": -7.29, "lower_mark_eV": -7.4, "upper_mark_eV": -7.2}}, "states_at_the_fermi_level_per_eV_per_atom": 0.51, "mean_states_per_eV_per_atom_in_ranges_from_the_fermi_level": {"−1.5 to 0 eV": 0.49, "−0.3 to 0 eV": 0.54, "0 to 0.3 eV": 0.48, "0 to 1.5 eV": 0.51}, "shares_at_the_fermi_level_percent": {"Sr 4d": 39, "the rest": 61}, "states_at_the_fermi_level_per_eV_per_atom_of_its_element": {"Sr 4d": 0.93, "Zn 3d": 0.004}}, "structure": {"cell": {"a": 4.853, "b": 10.965, "c": 14.17}, "sites": [["Sr", "2a", 0, 0, 0], ["Sr", "4i", 0, 0, 0.3325], ["Mg", "8l", 0, 0.2865, 0.1043], ["Mg", "8l", 0, 0.3474, 0.3182], ["Zn", "2d", 0.5, 0, 0.5], ["Zn", "4h", 0, 0.2462, 0.5]], "relaxed_in": "r²SCAN", "starting_structure": "a calculated one from the Alexandria database"}, "ground_state": {"method": "r²SCAN", "program": "our DFT code", "energy_above_hull_meV_per_atom": 71, "magnetic_order": "none"}, "notes_on_the_results": {"notes": ["Within 1.5 eV of the Fermi level the density of states, per eV and atom and averaged over about 0.1 eV, is highest (0.58) at −0.30 eV. Within 1.5 eV of the Fermi level it is lowest (0.35) at −1.35 eV.", "The rest of the states lies in shells that aren't named, such as most elements' outer s, or in no orbital, as between the atoms. At the Fermi level it is so large that the named shells are a poor description. Most metals' empty p shells aren't projected on, so their neighbours' counts and shares take in part of that weight."]}, "run_times": {"this_property": ["Our DFT code, r²SCAN single point with density of states, 2 runs (14 atoms, 8×8×8 k-mesh, 15×15×15 k-mesh for the density of states): 78 to 85 s each on 16 vCPUs (AMD EPYC).", "Of these, the runs added for the analysis of the shells (methods run: r²SCAN) used 23 vCPU-minutes.", "Of these, the runs added for the analysis of the Fermi level (methods run: r²SCAN) used 21 vCPU-minutes.", "A calculation may also rest on runs that weren't added for it."]}}